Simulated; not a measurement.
{"formula": "La3BeVS7", "space_group": "P6_3", "property": "effective masses", "method": {"name": "r²SCAN without spin–orbit coupling or phonons, as the bare bands' conductivity masses, averaged over each edge's carriers at 300 K", "program": "The DFT code and BoltzTraP2 26.3.1", "known_error": "We have no test on magnets, whose masses depend strongly on the functional."}, "notes": ["A carrier's mass is the harmonic mean over directions.", "The distance to the next band is the least at one k-point, among the states within 0.1 eV of the edge.", "The masses are averaged over magnetic domains.", "A density-of-states mass is that of one band with both spins which would hold as many carriers.", "The moments are held in their order, which a real crystal may have lost at 300 K. Another order, even of nearly the same energy, can halve or double a heavy mass.", "Coordinates of k are in the reciprocal axes of the conventional cell.", "The remaining notes are on the crystal's structure and ground state.", "r²SCAN can choose the wrong magnetic order, or give one to a crystal that really has none."], "caution": "Some of these results are doubtful; see the notes after them.", "structure": {"cell": {"a": 10.167, "c": 6.007}, "sites": [["La", "6c", 0.1419, 0.3908, 0], ["Be", "2b", "1/3", "2/3", 0.4137], ["V", "2a", 0, 0, 0.3001], ["S", "2b", "1/3", "2/3", 0.7634], ["S", "6c", 0.0799, 0.218, 0.5529], ["S", "6c", 0.1119, 0.5916, 0.2856]], "relaxed_in": "r²SCAN", "starting_structure": "a calculated one from the Materials Project"}, "values": {"electron_mass_mₑ": 2.4, "electron_masses_by_direction_mₑ": {"in the ab plane": 10, "along c": 0.96}, "electron_density_of_states_mass_mₑ": 3.1, "effective_density_of_conduction_states_at_300_K_per_cm3": 1.4e+20, "conduction_bottom_at": "near k = (0.01, 0.03, 0.33)", "distance_to_the_next_conduction_band_of_its_spin_eV": 0.35, "distance_to_the_conduction_bottom_of_the_other_spin_eV": 0.51, "hole_mass_mₑ": 1.7, "hole_masses_by_direction_mₑ": {"in the ab plane": 8.0, "along c": 0.66}, "hole_density_of_states_mass_mₑ": 3.7, "effective_density_of_valence_states_at_300_K_per_cm3": 1.8e+20, "valence_top_at": "near k = (0.5, 0, 0.36)", "distance_to_the_next_valence_band_of_its_spin_eV": 0.03, "distance_to_the_valence_top_of_the_other_spin_eV": 0.3}, "ground_state": {"method": "r²SCAN", "program": "dft", "energy_above_hull_meV_per_atom": 27, "magnetic_order": "ferromagnetic", "kind_of_order_is_decided_in_this_method": false}, "notes_on_the_results": {"notes": ["The valence band comes within 0.02 eV of its top at a point near k = (0.01, 0.49, 0.37) too.", "HSE06 puts the conduction bottom at Γ, so the electrons' masses may differ from these.", "HSE06 puts the valence top at Γ, so the holes' masses may differ from these.", "The gap of these bands, 0.19 eV, is well under HSE06's, 1.21, but HSE06 can overstate the gaps of such compounds, so either may be the nearer.", "The real crystal may be a metal, without these band edges.", "The remaining notes are on the crystal's structure and ground state.", "The magnetic order is undecided, since the lowest states are too close to rank with confidence.", "A distortion to a lower symmetry shifts atoms by up to 0.02 Å, which is averaged out in the structure that is given.", "Calculated moments can open a gap as narrow as this crystal's in one that is really a metal, as r²SCAN's do in TaSe₂, though a real gap may also be wider."]}, "run_times": {"this_property": ["r²SCAN single point with band energies, 7 runs (24 atoms, 80 k-points, spin-polarised): from 61 s (bands at 2 k-points) to 6.2 min (bands at 320 k-points) on 16 vCPUs (AMD EPYC), summing to 28 min.", "BoltzTraP2, band interpolation and Boltzmann transport (24 atoms, 9 bands, 739 irreducible k-points): 18 s on 4 vCPUs (AMD EPYC).", "Together these used 7.5 vCPU-hours."]}}